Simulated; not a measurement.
{"formula": "K3Nb3O6(BO3)2", "space_group": "P31m", "property": "Pockels effect", "method": {"name": "r²SCAN perturbation theory for χ⁽²⁾, the Raman tensors, the Born charges and the vibrations at Γ, in a clamped cell at 0 K and at low optical frequency", "program": "The DFT code, with our own scripts for combining those by Veithen, Gonze and Ghosez's formula", "known_error": "In our tests on ten bulk crystals with gaps over 1.5 eV in r²SCAN, a main entry was typically 16% from the measured one and 0.6 to 1.3 times it, but three or four times off against films of AlN and GaN, and other entries were rougher."}, "notes": ["r is in Voigt's notation, with x along a and z along c. Symmetry gives the entries that aren't listed, and all change sign in the inverted crystal.", "Each largest value is over all polarisations of the light and directions of the field. The field's sense, which isn't given, is the one that makes r positive, and its parts' signs follow that.", "A field E changes the refractive index n by −n³rE/2.", "The remaining notes are on the crystal's structure and ground state.", "The gap in r²SCAN is typically 20 to 30% too narrow, by our tests."], "values": {"largest_r_pm_per_V": 35.8, "largest_n3r_pm_per_V": 288, "largest_n3r_over_the_permittivity_along_the_field_pm_per_V": 14.5, "of_the_largest_r": {"light_polarised": "along c", "field": "along c", "electrons_part_pm_per_V": 4.15, "ions_part_pm_per_V": 31.6, "clamped_permittivity_along_the_field": 19.9, "vibrations_that_give_most": [{"frequency_cm-1": 198, "part_pm_per_V": 13.6, "kinetic_energy": "61% on O, 28% on Nb and 11% on B"}, {"frequency_cm-1": 585, "part_pm_per_V": 9.81, "kinetic_energy": "94% on O"}, {"frequency_cm-1": 297, "part_pm_per_V": 5.98, "kinetic_energy": "91% on O"}]}, "r_pm_per_V": {"r33": -35.8, "r13": -6.34, "r51": -6.03, "r11": -1.0}, "electrons_parts_pm_per_V": {"r33": -4.15, "r13": -0.83, "r51": -0.84, "r11": -0.47}, "ions_parts_pm_per_V": {"r33": -31.6, "r13": -5.52, "r51": -5.18, "r11": -0.53}, "refractive_indices_for_light_polarised": {"across c": 2.027, "along c": 2.004}}, "structure": {"cell": {"a": 8.802, "c": 3.954}, "sites": [["K", "3c", 0.4039, 0, 0], ["Nb", "3c", 0.7538, 0, 0.4809], ["B", "2b", "1/3", "2/3", 0.5172], ["O", "3c", 0.1796, 0, 0.5126], ["O", "3c", 0.7379, 0, 0.0157], ["O", "6d", 0.1879, 0.6847, 0.5177]], "relaxed_in": "r²SCAN", "starting_structure": "a calculated one from the Materials Project"}, "ground_state": {"method": "r²SCAN", "program": "dft", "energy_above_hull_meV_per_atom": 0, "magnetic_order": "none"}, "notes_on_the_results": {"notes": ["The electrons' response keeps r²SCAN's own gap, which is about 2.9 eV on its k-mesh, though a mesh can miss the band edges. The cell is clamped, as above its acoustic resonances, so the part that a piezoelectric strain adds is left out.", "The product n³r is largest for about the same light and field as r.", "The ratio of n³r to the clamped permittivity along the field is largest for about the same light and field as r."]}, "run_times": {"this_property": ["r²SCAN DFPT Raman tensors and χ⁽²⁾ with their ground state (20 atoms, 54 k-points, further k-points of its own for the field's response): 65 s on 16 vCPUs (AMD EPYC).", "r²SCAN DFPT Γ-point phonons, permittivity and Born charges with their ground state (20 atoms, 63 k-points, further k-points of its own for the field's response): 1.9 min on 16 vCPUs (Intel Xeon).", "Together these used 49 vCPU-minutes."]}}